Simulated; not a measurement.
{"formula": "Ti2O3", "space_group": "Cm", "property": "effective masses", "method": {"name": "r²SCAN+U without spin–orbit coupling or phonons, as the bare bands' conductivity masses, averaged over each edge's carriers at 300 K", "program": "The DFT code and BoltzTraP2 26.3.1"}, "notes": ["A carrier's mass is the harmonic mean over directions.", "The distance to the next band is the least at one k-point, among the states within 0.1 eV of the edge.", "The masses are averaged over magnetic domains.", "The moments are held in their order, which a real crystal may have lost at 300 K. Another order, even of nearly the same energy, can halve or double a heavy mass.", "These masses can depend strongly on the U, and with the same U two codes differed by a quarter in one of our tests. Real carriers in such a crystal may hop as small polarons, which are left out.", "The remaining notes are on the crystal's structure and ground state.", "r²SCAN+U can choose the wrong magnetic order, or give one to a crystal that really has none.", "A U can give moments to a compound with one d electron that really has none, as it does the metal SrVO₃, and VO₂, whose ions really pair."], "caution": "Some of these results are doubtful; see the notes after them.", "values": {"electron_mass_mₑ": 1.8, "electron_masses_by_direction_mₑ": {"at 2° from c": 1.3, "along b": 2.0, "at 2° from the normal to the bc plane": 2.4}, "electron_density_of_states_mass_mₑ": 2.7, "effective_density_of_conduction_states_at_300_K_per_cm3": 1.1e+20, "distance_to_the_next_conduction_band_of_its_spin_eV": 0.22, "hole_mass_mₑ": 6.6, "hole_masses_by_direction_mₑ": {"along b": 3.3, "at 25° from [101]": 8.1, "at 24° from [10−1]": 44}, "hole_density_of_states_mass_mₑ": 9.0, "effective_density_of_valence_states_at_300_K_per_cm3": 6.7e+20, "distance_to_the_next_valence_band_of_its_spin_eV": 0.07}, "structure": {"cell": {"a": 13.804, "b": 3.092, "c": 5.19, "beta": 94.69}, "sites": [["Ti", "2a", 0, 0, 0], ["Ti", "2a", 0.1583, 0, 0.4226], ["Ti", "2a", 0.3681, 0, 0.4706], ["Ti", "2a", 0.7082, 0, 0.9319], ["O", "2a", 0.1176, 0, 0.7681], ["O", "2a", 0.2599, 0, 0.1667], ["O", "2a", 0.4338, 0, 0.806], ["O", "2a", 0.5992, 0, 0.1915], ["O", "2a", 0.7595, 0, 0.5928], ["O", "2a", 0.9352, 0, 0.3081]], "relaxed_in": "r²SCAN+U (U = 1.4 eV on Ti)", "starting_structure": "a calculated one from the Open Quantum Materials Database"}, "ground_state": {"method": "r²SCAN+U", "program": "dft", "energy_above_hull_meV_per_atom": 34, "magnetic_order": "antiferromagnetic"}, "notes_on_the_results": {"notes": ["The gap of these bands, 0.96 eV, is well under HSE06's, 1.74, but HSE06 can overstate the gaps of such compounds, so either may be the nearer.", "The magnetic cell is twice as large as the crystal's primitive cell. That folds the bands, so the next band can be the same one, brought from another wavevector.", "The remaining notes are on the crystal's structure and ground state.", "The crystal lies 34 meV per atom above another structure of this formula, one from OQMD in space group Immm.", "Another structure of this formula, one from the Materials Project in space group C2/c, lies 23 meV per atom below the crystal."], "on_the_method": {"known_error": "We have no test on magnets or on bands as narrow as its holes', whose masses depend strongly on the functional and the U, and whose real carriers often hop as small polarons."}}, "run_times": {"this_property": ["r²SCAN+U single point with band energies, 6 runs (20 atoms, 168 k-points, spin-polarised): from 26 s (bands at 1 k-point) to 99 s (bands at 320 k-points) on 16 vCPUs (AMD EPYC), summing to 7.0 min.", "BoltzTraP2, band interpolation and Boltzmann transport (20 atoms, 10 bands, 643 irreducible k-points): 11 s on 4 vCPUs (AMD EPYC).", "Together these used 1.9 vCPU-hours."]}}